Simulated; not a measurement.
{"title": "Selective deposition: binding and first reactions of PCl₃ [phosphorus trichloride] on methylated amorphous SiO₂ (a model of SiOCH), with 2.8 Si–CH₃ and 1.4 OH per nm²", "notation": "A star marks what is bound to the surface.", "series": [{"series": "Selective deposition: PCl₃ [phosphorus trichloride] on each surface", "what_changes": "the surface"}, {"series": "Selective deposition: each precursor on methylated amorphous SiO₂ (a model of SiOCH), with 2.8 Si–CH₃ and 1.4 OH per nm²", "what_changes": "the precursor"}], "method": {"slab": "The slab was cut from a glass that the learned potential PET-MAD-S 1.6 quenched from the melt, and that r²SCAN+rVV10 relaxed to zero stress. Its lower part is held, and the cut bonds there are capped with H or OH. That potential chose which silanols to condense, and CH₃ then took the place of four of the six OH that were left. One OH lies in the open, and the other is sheltered, on a Si that also bears a CH₃. r²SCAN+rVV10 relaxed that, and found none of a learned potential's annealed forms lower. For this record DFT relaxed all but the 34 held atoms of the slab's 109 (Si₂₉C₄H₂₀O₅₆), in a periodic cell of 12.05 by 12.04 Å at 91° (1.45 nm²) that is 30 Å high.", "dft": "Plane-wave PAW DFT, with a cutoff of 540 eV (around which the plane waves fade out), the Γ point alone, Gaussian smearing of 0.01 eV and a dipole correction. Each gas is one molecule in a box, at the same cutoff. Structures were converged on r²SCAN+rVV10's own forces, to 0.03 eV/Å unless a doubt says otherwise, by our optimiser, in which a learned potential only chooses the next point. Each energy is then a single point with a search for lower electronic states, magnetic ones included. The values in HSE06-D3(BJ), optB88-vdW, rev-vdW-DF2 and ωB97M-V are such single points on r²SCAN+rVV10's structures, and not those methods' own minima or saddles.", "search_for_poses": "Poses of the whole molecule were proposed by the learned potential PET-MAD-S 1.6.0 and another learned potential, from 208 starts and by brief heating. DFT relaxed 6 of the lowest. The bound state is the lowest that stayed whole, of those and of the reactions' own starts, and a lower one may exist.", "search_for_reactions": "The sorts of reaction were chosen by rule, from the molecule's groups and the face's sites. Each was searched with the potential PET-MAD (PET-MAD-S 1.6, learned from r²SCAN without spin), with D3(BJ) added, from many docked starts at a few sites of each kind and from the lowest poses, by climbing from half-made bonds and by driving them. A second search with a learned potential proposed further paths. DFT followed the likeliest paths of the likeliest sorts, going by their tops and by how firmly their products are held. A product is its own path's, and a lower one may lie at another site. A saddle has a negative curvature in DFT, and was followed down on both sides. No barrier was searched for between the gas, the bound state and a path's own start. A lower path, or another reaction altogether, may exist.", "warnings": "The optimiser's points go through the program's interface for dynamics, which can warn of a trajectory's energy whenever the search jumps to an unrelated structure. A real change of electronic state at a given structure shows against its single point, and is then listed as a doubt.", "states": "All of these are r²SCAN+rVV10's, unless a key names another method. An atom's number is its place in the cell, and a bonded neighbour is any atom within about 1.3 times the sum of the covalent radii, which at a saddle can be a mere contact. Energies count from the surface before the step, with any arriving gas far away. An imaginary wavenumber is from DFT's curvature along a direction that the optimiser's model gave, so its size is a lower limit. A slab's gap and edges are those of the whole thin slab at its k-points, surface states and underside included, so they aren't the material's own. Where a molecule has no bound empty level, its LUMO is a state of its box. The dipole is the whole cell's, and is positive where its positive end is on top. Lists of vibrations hold the other atoms still, and so can give a smaller imaginary one. Positions are those of the molecule and the atoms that hold it, with the vacuum along +z."}, "known_errors": ["This method's transition states missed our check against measurements: r²SCAN+rVV10 put 18 of 19, mostly of small molecules on silicon and metals, lower against the gas than experiments do, and was off by 0.38 eV on average (76% of their mean size, or 3.7 decades in a rate at 250 °C), and rev-vdW-DF2 by 0.30 eV (59%). A second check judged r²SCAN+rVV10's mean errors by pass marks that we fixed beforehand. Its measurements are mostly of small molecules, and its desorptions mostly of weakly bound ones, near 200 K. The 55 free-energy barriers to desorption from metals were 22% off, mostly too high, which passes, but is no better than guessing one value for all (rev-vdW-DF2 was 30% off, mostly too low, and misses). Without Au and Ag r²SCAN+rVV10's error is 32%, which would miss. The 31 on bare oxides and graphite were 18% off, which passes (rev-vdW-DF2 was 29% off, and misses). The 20 prefactors of desorption were 1.5 decades off, mostly too high, which only just passes, but is no better than guessing one value for all. The 16 free-energy barriers to a first reaction on metals were 26% off, mostly too low, which misses (rev-vdW-DF2 was 26% off, mostly too low, and misses). The 14 free-energy barriers to a layer's decomposition on metals were 51% off, mostly too high, which misses, and is no better than guessing one value for all (rev-vdW-DF2 was 50% off, and misses). The worst was four times too high, in a perfect layer that left its fragments no free site, and 3 more layers gave no value. The 10 chances that a precursor reacts at a collision were 4.2 decades off, too high in 8, which misses, and is no better than guessing one value for all (rev-vdW-DF2 was 4.0 decades off, too high in 8, and misses). About half of those references are our estimates from the dose that saturates a face, whereas the calculation is for its best site. The 12 chances that H₂ or CH₄ reacts at a collision with a metal were 1.6 decades off, too high in 12, which passes (rev-vdW-DF2 was 1.0 decades off, too high in 10, and passes). The 43 full layers' densities were 27% off, which misses. On metals the outcome was right for 42 of 43 molecules that react on heating, and 18 of 27 that leave whole, which misses. Another 5 of its slowest cases hadn't ended. No rate was checked for a precursor of Mo, Ru or Hf, on a native oxide, or for any precursor on a layer.", "In r²SCAN+rVV10, 39 bound states moved by 0.02 eV on average (1% of the binding), and by 0.2 eV at most. The tops of 34 fastest reactions moved by 0.11 eV (11% of the barrier): four were lower by 0.1 to 0.5 eV, and three were higher, the worst by 0.8 and 1.2 eV. Once a slower reaction's top fell by 0.5 eV, which made it the fastest. Both searches share their potentials and their rules for sites, so they can miss the same path.", "Outside the rates, energies are electronic ones, extrapolated to no smearing, with no zero-point, thermal or entropy terms and no spin–orbit coupling. They hold for this slab and coverage, and the slab's size wasn't varied for this case.", "The face is one ideal slab, without steps, defects or impurities other than any that its description names, and it carries one such molecule in each cell.", "These are calculated steps on ideal slabs, and no forecast of whether or where a film grows, even where the methods agree. A rule that we built on such steps called 22 of 50 published cases of selective deposition rightly (44%), where always saying “no selectivity” gets 25.", "The SiOCH slab may not be in its lowest form. "], "doubts": ["This is one patch of 1.5 nm² of one glass, whose sites differ from each other and from other patches'. It has strained small rings, and hollows about 5 Å deep. Its methyls are all on top, where a real low-k film also has them inside, and often pores."], "binding": {"value": {"quantity": "adsorption energy, which is negative where it binds. With its sign turned it's the barrier to desorption, if none lies in the way of adsorption", "eV": {"r²SCAN+rVV10": -0.51, "HSE06-D3(BJ)": -0.65, "optB88-vdW": -0.7, "rev-vdW-DF2": -0.48, "ωB97M-V": -0.58}, "agreement": "The slab's 5 methods with dispersion agree on the sign, and span 0.22 eV, or 43% of r²SCAN+rVV10's value."}, "relaxed_poses_above_the_lowest_in_r²SCAN+rVV10_eV": "0.00, 0.00, 0.01, 0.01, 0.01, 0.05. These are the relaxations' own energies, before any search for a lower magnetic state.", "held_by": "no bond or hydrogen bond, going by distances", "shortest_distances_Å": {"its Cl to the face's H": 2.62}, "states": {"the surface alone": {"bonded_neighbours_Å": {"Si74": "O77 1.62, O78 1.64, O63 1.66, C94 1.83", "H107": "O106 0.96"}, "bader_charges_e": {"Si74": 3.25, "H107": 0.61}, "gap_eV": {"r²SCAN+rVV10": 6.29, "HSE06-D3(BJ)": 7.33}, "band_edges_from_the_vacuum_eV": {"r²SCAN+rVV10": {"highest_filled": -7.73, "lowest_empty": -1.43}, "HSE06-D3(BJ)": {"highest_filled": -8.57, "lowest_empty": -1.24}}, "dipole_e_Å": -0.13}, "the free molecule": {"bonded_neighbours_Å": {"Cl111": "P110 2.06", "Cl112": "P110 2.06", "Cl113": "P110 2.06"}, "bader_charges_e": {"Cl111": -0.55, "Cl112": -0.55, "Cl113": -0.55}, "homo_lumo_gap_eV": {"r²SCAN+rVV10": 5.21, "HSE06-D3(BJ)": 6.04}}, "the bound molecule": {"bonded_neighbours_Å": {"Si74": "O77 1.62, O78 1.64, O63 1.67, C94 1.83", "H107": "O106 0.96", "Cl111": "P110 2.06", "Cl112": "P110 2.04", "Cl113": "P110 2.07"}, "bader_charges_e": {"Si74": 3.25, "H107": 0.61, "Cl111": -0.54, "Cl112": -0.54, "Cl113": -0.53, "sum over the atoms from the gas": 0.02}, "gap_eV": {"r²SCAN+rVV10": 5.03, "HSE06-D3(BJ)": 5.94}, "dipole_e_Å": -0.23}}, "vibrations": {"method": "r²SCAN+rVV10, harmonic, with imaginary wavenumbers written as negative", "moving_atoms": "Cl3P", "zero_point_energy_less_the_reactants_eV": 0.02, "wavenumbers_per_cm": [505, 482, 466, 258, 190, 182, 95, 55, 49, 45, 37, 20]}, "positions_Å": "O63 7.11 2.74 13.56; Si74 7.41 1.85 14.93; O77 6.27 0.70 14.95; O78 8.81 1.00 14.85; C94 7.29 2.76 16.52; O106 -0.86 0.90 15.88; H107 0.06 0.65 15.92; P110 2.50 3.07 15.52; Cl111 3.18 4.09 17.19; Cl112 4.18 3.18 14.35; Cl113 2.63 1.13 16.22"}, "reactions": [{"sort": "exchange of its Cl with the face's O–H", "equation": "O–H* + PCl₃ → O–PCl₂* + HCl", "reacting_bonds": {"where_the_path's_search_began": "at an OH bonded to one Si, with that group's own hydrogen", "bonds_to_form": ["H107–Cl112", "P110–O106"], "bonds_to_break": ["O106–H107", "P110–Cl112"]}, "outcome": "One saddle was found on the path.", "values": [{"quantity": "barrier, from the bound molecule to the highest saddle", "eV": {"r²SCAN+rVV10": 1.41, "HSE06-D3(BJ)": 1.57, "optB88-vdW": 1.38, "rev-vdW-DF2": 1.32, "ωB97M-V": 1.59}, "agreement": "The slab's 5 methods with dispersion span 0.27 eV, or 19% of r²SCAN+rVV10's value."}, {"quantity": "energy of the highest saddle, from the reactants apart", "eV": {"r²SCAN+rVV10": 0.9, "HSE06-D3(BJ)": 0.91, "optB88-vdW": 0.68, "rev-vdW-DF2": 0.84, "ωB97M-V": 1.01}, "agreement": "The slab's 5 methods with dispersion agree on the sign, and span 0.33 eV, or 37% of r²SCAN+rVV10's value."}, {"quantity": "reaction energy with all the products on the surface, from the reactants apart", "eV": {"r²SCAN+rVV10": -0.54, "HSE06-D3(BJ)": -0.65, "optB88-vdW": -0.67, "rev-vdW-DF2": -0.48, "ωB97M-V": -0.63}, "agreement": "The slab's 5 methods with dispersion agree on the sign, and span 0.19 eV, or 35% of r²SCAN+rVV10's value."}, {"quantity": "reaction energy with the by-product in the gas, from the reactants apart", "eV": {"r²SCAN+rVV10": -0.27, "HSE06-D3(BJ)": -0.34, "optB88-vdW": -0.32, "rev-vdW-DF2": -0.21, "ωB97M-V": -0.36}, "agreement": "The slab's 5 methods with dispersion agree on the sign, and span 0.15 eV, or 56% of r²SCAN+rVV10's value."}, {"quantity": "desorption energy of the by-product, which includes the surface's relaxation afterwards, with no barrier searched for", "eV": {"r²SCAN+rVV10": 0.28, "HSE06-D3(BJ)": 0.31, "optB88-vdW": 0.35, "rev-vdW-DF2": 0.27, "ωB97M-V": 0.27}, "agreement": "The slab's 5 methods with dispersion agree on the sign, and span 0.08 eV, or 29% of r²SCAN+rVV10's value."}], "states": [{"state": "the path's start", "is": "a minimum", "energy_eV": -0.37, "lengths_Å": {"H107–Cl112": 2.38, "P110–O106": 3.33, "O106–H107": 0.96, "P110–Cl112": 2.09}, "bonded_neighbours_Å": {"O106": "H107 0.96, Si71 1.62", "H107": "O106 0.96", "P110": "Cl113 2.05, Cl111 2.05, Cl112 2.09", "Cl112": "P110 2.09"}, "bader_charges_e": {"O106": -1.45, "H107": 0.61, "P110": 1.63, "Cl112": -0.53, "sum over the atoms from the gas": 0.02}, "gap_eV": {"r²SCAN+rVV10": 5.03, "HSE06-D3(BJ)": 5.9}, "dipole_e_Å": -0.21}, {"state": "the saddle", "is": "a saddle", "energy_eV": 0.9, "lengths_Å": {"H107–Cl112": 2.06, "P110–O106": 2.18, "O106–H107": 0.98, "P110–Cl112": 2.35}, "angles_deg": {"O106–H107–Cl112": 123, "P110–Cl112–H107": 68, "H107–O106–P110": 95, "Cl112–P110–O106": 74}, "imaginary_wavenumber_per_cm": 79, "bonded_neighbours_Å": {"O106": "H107 0.98, Si71 1.67, P110 2.18", "H107": "O106 0.98", "P110": "Cl113 2.04, Cl111 2.16, Cl112 2.35, O106 2.18", "Cl112": "P110 2.35"}, "bader_charges_e": {"O106": -1.39, "H107": 0.64, "P110": 1.47, "Cl112": -0.53}, "gap_eV": {"r²SCAN+rVV10": 3.06, "HSE06-D3(BJ)": 3.88}, "dipole_e_Å": -0.39}, {"state": "the path's end", "is": "a minimum", "energy_eV": -0.54, "lengths_Å": {"H107–Cl112": 1.29, "P110–O106": 1.6, "O106–H107": 3.17, "P110–Cl112": 3.9}, "bonded_neighbours_Å": {"O106": "P110 1.60, Si71 1.65", "H107": "Cl112 1.29", "P110": "O106 1.60, Cl111 2.08, Cl113 2.09", "Cl112": "H107 1.29"}, "bader_charges_e": {"O106": -1.62, "H107": 0.31, "P110": 1.89, "Cl112": -0.32}, "gap_eV": {"r²SCAN+rVV10": 5.14, "HSE06-D3(BJ)": 6.05}, "dipole_e_Å": -0.27}, {"state": "the surface after the step", "is": "a minimum", "lengths_Å": {"P110–O106": 1.61}, "bonded_neighbours_Å": {"O106": "P110 1.61, Si71 1.64", "P110": "O106 1.61, Cl113 2.06, Cl111 2.08"}, "bader_charges_e": {"O106": -1.62, "P110": 1.9}, "gap_eV": {"r²SCAN+rVV10": 5.16, "HSE06-D3(BJ)": 6.03}, "band_edges_from_the_vacuum_eV": {"r²SCAN+rVV10": {"highest_filled": -7.05, "lowest_empty": -1.89}, "HSE06-D3(BJ)": {"highest_filled": -7.61, "lowest_empty": -1.57}}, "dipole_e_Å": -0.38}, {"state": "the leaving gas", "is": "a molecule of HCl", "lengths_Å": {"H107–Cl112": 1.28}, "bonded_neighbours_Å": {"H107": "Cl112 1.28", "Cl112": "H107 1.28"}, "bader_charges_e": {"H107": 0.29, "Cl112": -0.29}, "homo_lumo_gap_eV": {"r²SCAN+rVV10": 7.77, "HSE06-D3(BJ)": 8.29}}], "vibrations_at_its_top": {"method": "r²SCAN+rVV10, harmonic, with imaginary wavenumbers written as negative", "moving_atoms": "HCl3OP", "zero_point_energy_less_the_reactants_eV": 0.01, "wavenumbers_per_cm": [3393, 1013, 689, 633, 510, 368, 354, 309, 241, 240, 206, 179, 87, 64, 46, 33, 24, -75]}, "positions_Å": {"the saddle": "Si71 10.28 0.70 14.45; O106 11.27 0.93 15.78; H107 12.08 1.46 15.62; P110 12.30 -0.76 16.69; Cl111 10.26 -1.22 17.23; Cl112 13.96 0.84 16.22; Cl113 12.90 -0.75 18.64", "the surface after the step": "Si71 10.30 0.69 14.45; O106 11.24 0.88 15.78; P110 11.94 -0.18 16.76; Cl111 10.26 -1.08 17.61; Cl113 12.47 1.13 18.27"}}], "rates": {"about": "Rates are by transition-state theory, from each named method's energies on r²SCAN+rVV10's structures, with a value for each temperature. The spread is the range of the methods' logarithms. rev-vdW-DF2 and optB88-vdW are close kin, so their agreement shows little. Gases are ideal, with their translation, rigid rotation, symmetry number and spin. Calculated vibrations are r²SCAN+rVV10's harmonic ones, of the whole molecule and of the surface's light atoms that it engages. A small imaginary one counts as real, and any under 50 cm⁻¹ is raised to that. Every site is taken to cover 0.2 nm², to match the calculated one, to ignore its neighbours and to trap each molecule that strikes it while it's empty. Desorption follows from that by detailed balance. “At once” marks a constant over kT/h, about 10¹³ s⁻¹, where this theory fails and no spread is given. A reaction's rate is how fast an unreacted site is converted for good, if that were its only reaction. A product can fall back until its by-product leaves, or until a further step uses it up, which is assumed to take a second. Only the time that a site spends unreacted is counted, so a rate can exceed that step's. The rate includes the wait for a molecule, so it can't exceed the collisions, and methods that all reach that limit may still differ on the barrier. Tunnelling, other conformers and a weakly bound molecule's free gliding are left out, so the spread isn't the whole error. These are single steps on an ideal face, and not rates of growth.", "celsius": [150, 250, 350, 450], "gas_pressure_Pa": 10, "log10_collisions_with_a_site_per_second": [4.3, 4.3, 4.3, 4.2], "the_whole_molecule": {"vibrations": "calculated", "entropy_of_adsorption_J_per_mol_K_at_250_C_and_1_bar": -154, "desorption": {"log10_prefactor_per_second_at_250_C": 16.1, "arrhenius_activation_energy_eV_at_250_C": {"r²SCAN+rVV10": 0.39, "rev-vdW-DF2": 0.36, "optB88-vdW": 0.59, "HSE06-D3(BJ)": 0.54, "ωB97M-V": 0.46}, "log10_rate_constant_per_second": {"r²SCAN+rVV10": [11.4, 12.3, 12.9, "at once"], "rev-vdW-DF2": [11.8, 12.6, "at once", "at once"], "optB88-vdW": [9.0, 10.4, 11.3, 11.9], "HSE06-D3(BJ)": [9.6, 10.9, 11.7, 12.3], "ωB97M-V": [10.6, 11.7, 12.4, 12.8], "spread": [2.8, 2.2, null, null]}}, "log10_share_of_sites_taken_if_it_did_not_react": {"r²SCAN+rVV10": [-7.1, -8.0, -8.7, -9.1], "rev-vdW-DF2": [-7.4, -8.3, -8.9, -9.3], "optB88-vdW": [-4.7, -6.1, -7.1, -7.7], "HSE06-D3(BJ)": [-5.3, -6.6, -7.5, -8.1], "ωB97M-V": [-6.2, -7.4, -8.1, -8.6], "spread": [2.7, 2.2, 1.8, 1.6]}}, "reactions": [{"equation": "O–H* + PCl₃ → O–PCl₂* + HCl", "vibrations": "calculated", "over_its_transition_state_from_the_bound_molecule": {"log10_prefactor_per_second_at_250_C": 11.6, "arrhenius_activation_energy_eV_at_250_C": {"r²SCAN+rVV10": 1.39, "rev-vdW-DF2": 1.3, "optB88-vdW": 1.37, "HSE06-D3(BJ)": 1.55, "ωB97M-V": 1.57}, "log10_rate_constant_per_second": {"r²SCAN+rVV10": [-4.9, -1.8, 0.4, 1.9], "rev-vdW-DF2": [-3.8, -0.9, 1.1, 2.6], "optB88-vdW": [-4.6, -1.5, 0.6, 2.1], "HSE06-D3(BJ)": [-6.8, -3.3, -0.9, 0.8], "ωB97M-V": [-7.0, -3.5, -1.0, 0.7], "spread": [3.2, 2.6, 2.1, 1.9]}}, "log10_reverse_rate_constant_per_second": {"r²SCAN+rVV10": [-6.9, -3.5, -1.1, 0.5], "rev-vdW-DF2": [-5.3, -2.2, -0.1, 1.4], "optB88-vdW": [-5.7, -2.5, -0.4, 1.2], "HSE06-D3(BJ)": [-8.3, -4.6, -2.1, -0.3], "ωB97M-V": [-9.2, -5.4, -2.7, -0.9], "spread": [3.9, 3.2, 2.6, 2.3]}, "desorption_of_its_by_product": {"log10_prefactor_per_second_at_250_C": 14.0, "arrhenius_activation_energy_eV_at_250_C": {"r²SCAN+rVV10": 0.19, "rev-vdW-DF2": 0.18, "optB88-vdW": 0.27, "HSE06-D3(BJ)": 0.22, "ωB97M-V": 0.19}, "log10_rate_constant_per_second": {"r²SCAN+rVV10": [11.7, 12.2, 12.4, 12.6], "rev-vdW-DF2": [11.9, 12.3, 12.5, 12.7], "optB88-vdW": [10.8, 11.4, 11.8, 12.1], "HSE06-D3(BJ)": [11.3, 11.9, 12.2, 12.4], "ωB97M-V": [11.8, 12.2, 12.5, 12.7], "spread": [1.1, 0.9, 0.7, 0.6]}}, "log10_chance_that_a_colliding_molecule_reacts_before_it_leaves": {"r²SCAN+rVV10": [-16.3, -14.1, -12.5, -11.4], "rev-vdW-DF2": [-15.6, -13.5, -12.0, -11.0], "optB88-vdW": [-13.7, -11.9, -10.7, -9.8], "HSE06-D3(BJ)": [-16.5, -14.2, -12.6, -11.5], "ωB97M-V": [-17.6, -15.1, -13.4, -12.1], "spread": [3.9, 3.2, 2.7, 2.3]}, "log10_rate_per_site_per_second": {"r²SCAN+rVV10": [-12.0, -9.8, -8.3, -7.2], "rev-vdW-DF2": [-11.3, -9.2, -7.8, -6.7], "optB88-vdW": [-9.3, -7.7, -6.5, -5.6], "HSE06-D3(BJ)": [-12.1, -9.9, -8.4, -7.2], "ωB97M-V": [-13.3, -10.8, -9.1, -7.9], "spread": [4.0, 3.1, 2.6, 2.3]}}]}, "run_times": ["placing of the adsorbate's starts, by geometry alone: 2 s on 4 vCPUs (Intel Xeon).", "relaxations with a learned potential, and not DFT, 2 runs (113 atoms): 2 to 54 s each on one shared H100.", "anneals by molecular dynamics, and relaxations with a learned potential, and not DFT, 2 runs (111 to 113 atoms): 56 to 66 s each on one shared H100.", "search for poses with the learned potential PET-MAD-S 1.6.0 and D3 (113 atoms): 1,119 s on 16 vCPUs (AMD EPYC).", "r²SCAN+rVV10 relaxation, with the learned potential PET-MAD choosing the steps, 11 runs (109 to 113 atoms): 37 to 151 s each on 16 vCPUs (AMD EPYC, Intel Xeon).", "r²SCAN+rVV10 single point, with a search for lower electronic states, 9 runs (109 to 113 atoms): 43 to 174 s each on 16 vCPUs (AMD EPYC, Intel Xeon).", "r²SCAN+rVV10 relaxation of a molecule in the DFT code, with the learned potential PET-MAD choosing the steps, 2 runs (2 to 4 atoms): 14 to 22 s each on 8 vCPUs (AMD EPYC).", "r²SCAN+rVV10 single point of a molecule in the DFT code, with a search for lower electronic states, 2 runs (2 to 4 atoms): 14 to 18 s each on 8 vCPUs (AMD EPYC).", "search for the step's paths with the learned potential PET-MAD and D3(BJ) (113 atoms): 3,800 s on 16 vCPUs (Intel Xeon).", "first guesses at the step's saddles with the learned potential PET-MAD and D3(BJ) (113 atoms): 386 s on 16 vCPUs (AMD EPYC).", "searches for saddles and their ends with a learned potential, and not DFT, 3 runs (113 atoms): 57 to 76 s each on one shared H100.", "turning groups about their bonds, with no energies: 3 s on 4 vCPUs (AMD EPYC).", "checks of the proposed structures with the learned potential PET-MAD and D3(BJ) (113 atoms): 168 s on 8 vCPUs (Intel Xeon).", "r²SCAN+rVV10 search for saddles and their ends in the DFT code, with the learned potential PET-MAD choosing the steps (113 atoms): 622 s on 32 vCPUs (AMD EPYC).", "rev-vdW-DF2 single point of a molecule in the DFT code, with a search for lower electronic states, 2 runs (2 to 4 atoms): 31 to 38 s each on 8 vCPUs (Intel Xeon).", "optB88-vdW single point of a molecule in the DFT code, with a search for lower electronic states, 2 runs (2 to 4 atoms): 36 to 37 s each on 8 vCPUs (Intel Xeon).", "HSE06-D3(BJ) single point of a molecule in the DFT code, with a search for lower electronic states, 2 runs (2 to 4 atoms): 33 to 39 s each on 8 vCPUs (Intel Xeon).", "ωB97M-V single point of a molecule in the DFT code, with a search for lower electronic states, 2 runs (2 to 4 atoms): 85 to 125 s each on 8 vCPUs (Intel Xeon).", "rev-vdW-DF2 single point, with a search for lower electronic states, 2 runs (109 to 113 atoms): 36 to 106 s each on 16 vCPUs (AMD EPYC, Intel Xeon).", "optB88-vdW single point, with a search for lower electronic states, 2 runs (109 to 113 atoms): 33 to 61 s each on 16 vCPUs (AMD EPYC, Intel Xeon).", "HSE06-D3(BJ) single point, with a search for lower electronic states (109 atoms): 15 s on one H200.", "ωB97M-V single point, with a search for lower electronic states (109 atoms): 31 s on one H200.", "rev-vdW-DF2 single points on 4 structures in the DFT code, with a search for lower electronic states (113 atoms): 533 s on 16 vCPUs (Intel Xeon).", "optB88-vdW single points on 4 structures in the DFT code, with a search for lower electronic states (113 atoms): 181 s on 16 vCPUs (AMD EPYC).", "HSE06-D3(BJ) single points on 4 structures in the DFT code, with a search for lower electronic states (113 atoms): 1,302 s on 16 vCPUs (Intel Xeon).", "ωB97M-V single points on 4 structures in the DFT code, with a search for lower electronic states (113 atoms): 2,162 s on 16 vCPUs (AMD EPYC).", "r²SCAN+rVV10 force constants by finite differences in the DFT code, 5 runs (109 to 113 atoms): 136 to 406 s each on 16 vCPUs (AMD EPYC).", "r²SCAN+rVV10 force constants by finite differences in the DFT code, 2 runs (2 to 4 atoms): 76 to 402 s each on 8 vCPUs (Intel Xeon).", "HSE06-D3(BJ) single point, with a search for lower electronic states (113 atoms): 263 s on 16 vCPUs (Intel Xeon).", "ωB97M-V single point, with a search for lower electronic states (113 atoms): 573 s on 16 vCPUs (AMD EPYC)."]}